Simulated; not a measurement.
{"formula": "Zr6Co2Ir", "space_group": "Immm", "property": "plasma frequency and Fermi velocity", "method": {"name": "r²SCAN", "program": "The DFT code and BoltzTraP2 26.3.1", "known_error": "In our tests on 28 metals, its plasma frequencies missed the measured ones by 13% in the median and were mostly too high, most of all in the magnets Fe and FeSn, at 1.7 and 2.6 times the measured."}, "notes": ["BoltzTraP2 interpolated the bands from 1879 irreducible k-points. The sums over the Fermi surface are at 300 K, without spin–orbit coupling. The plasma frequency is Drude's, unscreened. All electrons are taken to have one mean free path λ, which isn't calculated. Correlations that make electrons heavier are left out.", "The remaining notes are on the crystal's structure and ground state.", "r²SCAN puts the magnetic metals Cr, Fe and Co too low in energy beside many of their compounds, so one that has been made can seem unstable, most of all where that element is among its competing phases."], "values": {"plasma_frequency_eV": 2.11, "rms_fermi_velocity_1e5_m_per_s": 1.94, "resistivity_times_mean_free_path_1e-16_ohm_m2": 23.3, "lowest_plasma_frequency_eV": 1.77, "highest_plasma_frequency_eV": 2.45, "resistivity_times_mean_free_path_along_best_axis_1e-16_ohm_m2": 17.3, "resistivity_times_mean_free_path_along_worst_axis_1e-16_ohm_m2": 29.0}, "structure": {"cell": {"a": 8.64, "b": 8.681, "c": 9.106}, "sites": [["Zr", "8l", 0, 0.308, 0.2376], ["Zr", "8m", 0.1986, 0, 0.1703], ["Zr", "8n", 0.2914, 0.319, 0], ["Co", "4g", 0, 0.1544, 0], ["Co", "4i", 0, 0, 0.3652], ["Ir", "2b", 0, 0.5, 0.5], ["Ir", "2d", 0.5, 0, 0.5]], "relaxed_in": "r²SCAN", "starting_structure": "a calculated one from the Alexandria database"}, "ground_state": {"method": "r²SCAN", "program": "dft", "energy_above_hull_meV_per_atom": 51, "magnetic_order": "none"}, "notes_on_the_results": {"notes": ["The plasma frequency is 2.45 eV along a, 2.05 along c and 1.77 along b, with a root mean square of 2.11. On their own k-mesh, these sums have 0.85 states per eV and atom at the Fermi level.", "The resistivity times λ is 17.3 × 10⁻¹⁶ Ω m² along a, 27.2 along c and 29.0 along b, with a harmonic mean of 23.3."]}, "run_times": {"this_property": ["r²SCAN single point with band energies, 11 runs (18 atoms, 5×5×5 k-mesh): from 9 s (bands at 46 k-points) to 65 s (bands at 626 k-points) on 16 vCPUs, summing to 7.6 min.", "BoltzTraP2, band interpolation and Boltzmann transport, 5 runs (18 atoms): from 3 s (12 bands, 125 irreducible k-points) to 20 s (12 bands, 1,879 irreducible k-points) on 4 vCPUs (AMD EPYC), summing to 39 s.", "Together these used 2.1 vCPU-hours."]}}